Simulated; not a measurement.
{"formula": "Rb6InP3S14", "space_group": "C2/c", "property": "point defect", "of": {"defect": "In vacancy"}, "method": {"name": "DD-RSH-CAM supercell at one k-point, with the atoms held where r²SCAN+rVV10 left them after a search in PBEsol, and corrected for its size", "program": "VASP 6.6.1, with our DFT code for the band gap and the permittivities, and pydefect 0.10.1 for the correction"}, "notes": ["Charges from +3 to −1 were calculated, in a supercell of 48 atoms whose images lie 11.0 Å apart. There, at one mean-value k-point, away from Γ, VASP relaxed 14 defect structures with PBEsol, and then, with r²SCAN+rVV10, the best at each charge that the defect held. A relaxation stops, often at its first step in the second functional, once it is predicted to gain under 4 meV more in the first or 8 meV in the second, and that gain is counted. One that runs out of steps may have up to 50 meV left. The size correction (after Kumagai and Oba) uses a static permittivity of 6.1 to 8.3 by axis.", "VASP then ran DD-RSH-CAM on four of the defect's structures and on the perfect cell, with the atoms held. Those are the states that were stable in r²SCAN or might become so, and the hybrid hasn't tested any other charge. The valence-band top is the perfect cell's highest level, moved by r²SCAN's step from its k-point to the true top, and the gap of 4.2 eV is DD-RSH-CAM's by our DFT code. DD-RSH-CAM's share of exact exchange falls from 100% at short range to 26% at long range, which is the inverse of the crystal's electronic permittivity, and is half way between at 0.4 Å.", "Only the nearest neighbours are listed, so longer bonds may be left out.", "The remaining notes are on the crystal's structure and ground state.", "The gap in r²SCAN+rVV10 is typically 20 to 30% too narrow, by our tests."], "caution": "Some of these results are doubtful; see the notes after them.", "structure": {"cell": {"a": 19.552, "b": 10.961, "c": 12.952, "beta": 107.24}, "sites": [["Rb", "8f", 0.0932, 0.118, 0.0877], ["Rb", "8f", 0.1171, 0.3183, 0.4891], ["Rb", "8f", 0.215, 0.1143, 0.852], ["In", "4e", 0, 0.632, 0.25], ["P", "4e", 0, 0.943, 0.25], ["P", "8f", 0.1938, 0.4678, 0.8294], ["S", "8f", 0.0435, 0.1756, 0.66], ["S", "8f", 0.0428, 0.4803, 0.1288], ["S", "8f", 0.075, 0.0473, 0.3519], ["S", "8f", 0.1257, 0.3921, 0.239], ["S", "8f", 0.1302, 0.3747, 0.9052], ["S", "8f", 0.2325, 0.3621, 0.7343], ["S", "8f", 0.233, 0.0707, 0.5667]], "relaxed_in": "r²SCAN+rVV10", "starting_structure": "a measured one from the Crystallography Open Database"}, "values": {"host_band_gap_eV": 4.21, "stable_charges": null, "transition_levels": [{"charges": "+1/0", "above_valence_band_eV": 1.15, "below_conduction_band_eV": 3.06}, {"charges": "0/-1", "above_valence_band_eV": 1.46, "below_conduction_band_eV": 2.75}]}, "ground_state": {"method": "r²SCAN+rVV10", "program": "our DFT code", "energy_above_hull_meV_per_atom": 0, "magnetic_order": "none"}, "notes_on_the_results": {"notes": ["The study in r²SCAN has these doubts. A separate search, for the crystal's doping limits, found this defect lower, with a formation energy at the valence-band top of 4.67 eV at a charge of −2 and 7.23 eV at −3. So which charges are stable isn't settled, nor is any level or energy that this undercuts. By this method a hole also traps itself in the perfect crystal, by 0.35 eV, so no more than the rest of its depth binds it to the defect. The hybrid ran only on its structures, so a level beside a charge of −2 and −3 isn't settled here either.", "As the Fermi level rises through the gap, the defect's charge seems to go from +1 to 0, then −1. (+1/0) lies 1.15 eV above the valence-band top and 3.06 eV below the conduction-band bottom. (0/−1) lies 1.46 eV above the valence-band top and 2.75 eV below the conduction-band bottom.", "Counting from the valence-band top, the study from r²SCAN+rVV10's energies, in HSE06's gap of 3.1 eV, has (0/−1) at 1.40 eV. That puts (0/−1) 1.66 eV below HSE06's conduction-band bottom. That study's energy at a charge of 0 isn't plain r²SCAN's, whose self-interaction tends to spread a carrier. The trapped hole's energy is taken from its orbital, as calculated in the same structure without that carrier.", "At a charge of +1, one S atom nearby moves 1.0 Å towards the site, and then has 2 S at 2.05 to 2.09 Å, while 3 other S atoms move 0.6 to 1.0 Å towards the site, and 4 atoms have between them formed 2 S–S bonds of 2.09 to 2.13 Å. At a charge of 0, with one unpaired electron and 95% of the atoms' spin on two S, one S atom nearby moves 1.1 Å towards the site, and then has 2 S at 2.04 to 2.09 Å, while one other S atom moves 0.9 Å towards the site. At a charge of −1, one S atom nearby moves 1.0 Å towards the site, and then has 2 S at 2.05 to 2.07 Å, while one other S atom moves 1.0 Å towards the site.", "With self-interaction taken out, the study in r²SCAN traps a hole 1.40 eV from the valence-band top, at a charge of 0. Methods can differ by half an eV or more on such a carrier, even on one structure.", "No starting structure put a second hole into the first one's distortion, so a state with two may lie lower than any here, which would deepen its level or add one.", "In the study in r²SCAN, the last hole at a charge of +1 is bound hardly more deeply, if at all, than one that traps itself in the perfect crystal, which gains 0.35 eV with its self-interaction avoided. So it may belong or pass to the host, and that charge may not be stable."], "on_the_method": {"known_error": "This sort of defect wasn't checked systematically, but donors' levels deeper than 0.1 eV were 0.4 eV from measured ones on average, and anion vacancies' 0.2 eV."}}, "run_times": {"this_property": ["Our DFT code, r²SCAN DFPT permittivity and Born charges with their ground state (48 atoms, 15 k-points, further k-points of its own for the field's response): 2.7 min on 16 vCPUs (Intel Xeon).", "Our DFT code, RPA@r²SCAN dielectric matrix at one q-point with its ground state (48 atoms, 1 k-point, 5,529 empty bands, 100 eV screening cutoff): 13 min on 16 vCPUs (Intel Xeon).", "Our DFT code, DD-RSH-CAM single point (48 atoms, 4 k-points): 2.5 min on 32 vCPUs (AMD EPYC).", "Our DFT code, DD-RSH-CAM's screened stand-in single point with band energies (48 atoms, 4 k-points, bands at 1 k-point): 7.0 min on 32 vCPUs (Intel Xeon).", "Our DFT code, r²SCAN single point, 2 runs (48 atoms): 12 s (15 k-points) and 24 s (30 k-points) on 16 vCPUs (AMD EPYC).", "Our DFT code, r²SCAN single point with band energies, 4 runs (48 atoms): from 16 s (15 k-points, bands at 6 k-points) to 37 s (18 k-points, bands at 4 k-points) on 16 vCPUs, summing to 1.8 min.", "Our DFT code, HSE06 single point with band energies (48 atoms, 4 k-points, bands at 1 k-point): 5.2 min on 32 vCPUs (Intel Xeon).", "Our DFT code, r²SCAN DFPT Γ-point phonons, permittivity and Born charges with their ground state (48 atoms, 15 k-points, further k-points of its own for the field's response): 9.5 min on 16 vCPUs (Intel Xeon).", "pydefect, finite-size charge corrections, 31 runs: 2 to 4 s each on 4 vCPUs, summing to 80 s.", "Its runs, timed or not, include those on the perfect crystal, and the semilocal search for the defect's structures."]}}